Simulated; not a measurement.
{"formula": "TlNpSbO6", "space_group": "Imma", "property": "effective masses", "method": {"name": "r²SCAN without spin–orbit coupling or phonons, as the bare bands' conductivity masses, averaged over each edge's carriers at 300 K", "program": "The DFT code and BoltzTraP2 26.3.1"}, "notes": ["A carrier's mass is the harmonic mean over directions.", "The distance to the next band is the least at one k-point, among the states within 0.1 eV of the edge.", "The moments are held in their order, which a real crystal may have lost at 300 K. Another order, even of nearly the same energy, can halve or double a heavy mass.", "Values are capped at 50 mₑ. A heavier mass is only rough, and the interpolation's noise can make it far too light.", "In reality an actinide's 5f bands are much changed by spin–orbit coupling and by correlation, which are left out, so the figures for any edge that is made of them are only a rough guide.", "Coordinates of k are in the reciprocal axes of the conventional cell.", "The remaining notes are on the crystal's structure and ground state.", "A partly filled 5f shell has several states in r²SCAN, and a calculation can end in one that is up to 0.1 eV per atom above the lowest, with another gap and another ranking of the magnetic orders.", "The ground state's moments on neptunium are the spins alone, without the orbital moments that spin–orbit coupling brings. The real moments on neptunium, and their order, may be quite different, or they may vanish.", "r²SCAN puts the filled 5f levels of neptunium too high and the empty ones too low, so the real gap may be much wider than r²SCAN's, as it was by 1.5 to 2 eV in our tests of three dioxides.", "With spin–orbit coupling a gap in r²SCAN is usually too narrow, so it needn't be nearer the real one than the gap without.", "r²SCAN can choose the wrong magnetic order, or give one to a crystal that really has none."], "caution": "Some of these results are doubtful; see the notes after them.", "structure": {"cell": {"a": 7.316, "b": 7.82, "c": 10.698}, "sites": [["Tl", "4e", 0, 0.25, 0.5658], ["Np", "4a", 0, 0, 0], ["Sb", "4c", 0.25, 0.25, 0.25], ["O", "4e", 0, 0.25, 0.3173], ["O", "4e", 0, 0.25, 0.934], ["O", "16j", 0.1981, 0.07, 0.1242]], "relaxed_in": "r²SCAN", "starting_structure": "a calculated one from the Alexandria database"}, "values": {"electron_mass_mₑ": 1.0, "electron_masses_by_direction_mₑ": {"along b": 1.0, "along a": 1.0, "along c": 1.1}, "electron_density_of_states_mass_mₑ": 1.0, "effective_density_of_conduction_states_at_300_K_per_cm3": 2.6e+19, "conduction_bottom_at": "zone-boundary point k = (0, 0, 1)", "distance_to_the_next_conduction_band_of_its_spin_eV": 0.27, "hole_mass_mₑ": "over 50", "hole_masses_by_direction_mₑ": {"along a": "over 50", "along b": "over 50", "along c": "over 50"}, "hole_density_of_states_mass_mₑ": 30, "effective_density_of_valence_states_at_300_K_per_cm3": 4.2e+21, "valence_top_at": "Γ", "distance_to_the_next_valence_band_of_its_spin_eV": 0.27}, "ground_state": {"method": "r²SCAN", "program": "dft", "energy_above_hull_meV_per_atom": 12, "magnetic_order": "antiferromagnetic"}, "notes_on_the_results": {"notes": ["The valence band comes within 0.02 eV of its top at the zone-boundary point k = (0, 0, 1) too.", "Holes, whose edge lies at Γ: 230 mₑ along a, 1300 along b and 1700 along c, with a harmonic mean of 530. Their band comes within 0.02 eV of that edge at the zone-boundary point k = (0, 0, 1), where the gap counts as direct. Their density-of-states mass, with all bands and valleys, is 30.4 mₑ. At the edge's own wavevector, the next band of its spin lies 0.80 eV lower. Among the states within 0.1 eV of the edge, that vertical distance falls to about 0.27 eV.", "HSE06 puts the valence top at zone-boundary point k = (0, 0.5, 0.5), so the holes' masses may differ from these.", "The gap of these bands, 1.67 eV, is well under HSE06's, 2.95, so their edges may be other states than the real ones, or have other shapes."], "on_the_method": {"known_error": "We have no test on magnets or on bands as narrow as its holes', whose masses depend strongly on the functional, and whose real carriers often hop as small polarons."}}, "run_times": {"this_property": ["r²SCAN single point with band energies, 5 runs (18 atoms, 5×5×5 k-mesh, spin-polarised): from 62 s (bands at 154 k-points) to 3.3 min (bands at 320 k-points) on 16 vCPUs (Intel Xeon), summing to 9.6 min.", "BoltzTraP2, band interpolation and Boltzmann transport (18 atoms, 12 bands, 467 irreducible k-points): 7 s on 4 vCPUs (AMD EPYC).", "Together these used 2.6 vCPU-hours."]}}